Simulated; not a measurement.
{"formula": "Ca2ZrO4", "space_group": "Pbam", "property": "point defect", "of": {"defect": "Ca on Zr's site"}, "method": {"name": "r²SCAN supercell at one k-point, searched from several starting structures in PBEsol, corrected for its size, and set against HSE06's band edges", "program": "VASP 6.6.1, with our DFT code for the band edges and the permittivity, and pydefect 0.10.1 for the correction", "known_error": "This sort of defect wasn't checked systematically, but donors' levels deeper than 0.1 eV were 0.4 eV from measured ones on average, and anion vacancies' 0.6 eV, and localised holes were up to 0.8 eV too deep; formation energies were 0.5 eV off for Schottky and Frenkel pairs, nearly all in halides, and a like calculation of neutral oxygen vacancies was 0.8 eV off."}, "notes": ["Charges from +2 to −2 were calculated, in a supercell of 84 atoms whose images lie 11.4 Å apart. There, at one mean-value k-point, away from Γ, VASP relaxed 14 defect structures with PBEsol, and then, with r²SCAN, the best at each charge that the defect held. A relaxation stops, often at its first step in the second functional, once it is predicted to gain under 4 meV more in the first or 8 meV in the second, and that gain is counted. One that runs out of steps may have up to 50 meV left. The size correction (after Kumagai and Oba) uses a static permittivity of 13 to 25 by axis.", "The remaining notes are on the crystal's structure and ground state.", "The gap in r²SCAN is typically 20 to 30% too narrow, by our tests."], "caution": "Some of these results are doubtful; see the notes after them.", "values": {"host_band_gap_eV": 5.46, "stable_charges": [0, -1, -2], "further_charges_may_be_stable": true, "transition_levels": [{"charges": "0/-1", "above_valence_band_eV": null, "below_conduction_band_eV": null}, {"charges": "-1/-2", "above_valence_band_eV": 1.71, "below_conduction_band_eV": 3.75, "kind": "hole localised at the defect"}], "formation_energy_with_fermi_level_at_valence_band_top_eV": {"0": null, "-1": 3.85, "-2": 5.56}, "formation_energy_with_fermi_level_in_mid_gap_eV": 0.09, "growth_for_these_energies": {"favours_the_defect": "most", "chemical_potentials_from_elements_at_0_K_eV": {"Ca": -5.34, "Zr": -9.38}, "in_equilibrium_with": ["O₂ gas at 1000 K and 1 bar", "solid CaO from the Materials Project"]}, "opposite_growth": {"chemical_potentials_from_elements_at_0_K_eV": {"Ca": -0.81, "Zr": -0.14}, "in_equilibrium_with": ["solid CaZrO₃ from the Materials Project", "solid Zr₂O from OQMD"], "adds_to_formation_energy_eV": 4.72}, "unpaired_electrons": {"-1": 1, "-2": 0}, "capture_of_a_carrier": {"charge_before": -1, "captures": "electron", "zero_phonon_line_eV": 3.75, "relaxation_energy_eV": 0.89, "mean_phonon_energy_meV": 56, "huang_rhys_factor": 15.9, "classical_barrier_to_nonradiative_capture_eV": 2.32, "emission_peak_if_radiative_eV": 2.87, "emission_width_at_300_K_eV": 0.59}}, "structure": {"cell": {"a": 5.716, "b": 9.854, "c": 3.289}, "sites": [["Ca", "4g", 0.0667, 0.3197, 0], ["Zr", "2b", 0, 0, 0.5], ["O", "4g", 0.2293, 0.0439, 0], ["O", "4h", 0.1389, 0.8055, 0.5]], "relaxed_in": "r²SCAN", "starting_structure": "a calculated one from the Open Quantum Materials Database"}, "ground_state": {"method": "r²SCAN", "program": "our DFT code", "energy_above_hull_meV_per_atom": 0, "magnetic_order": "none"}, "notes_on_the_results": {"notes": ["Aligned by the mean electrostatic potential, HSE06's valence-band top lies 0.74 eV below r²SCAN's, and its conduction-band bottom 0.37 eV above r²SCAN's, whose gap is 4.36 eV with the supercell's settings. Unless it is said below, a deep level stays put while those edges move, so its depth changes by that edge's shift.", "The level (0/−1) isn't given: a further hole may well be held like the one before it, but this method can't show how deeply. At the level (−1/−2) the hole is localised on a single O (one with 5 Ca neighbours). Its energy is taken from the orbital that it empties, in the distorted cell with that orbital filled, since r²SCAN would spread it out, and moves with the valence-band top from r²SCAN to HSE06. It isn't known whether the defect can turn positive.", "At a charge of −2, it has 6 O at 2.25 to 2.36 Å, where Zr had 6 O at 2.07 to 2.15 Å. At a charge of −1 the defect has the localised hole. 75% of its orbital is on one O, with 6% on another O, 4.5 Å away. The first O's 5 bonds to Ca, of 2.25 to 2.30 Å, lengthen by between 0.07 and 0.11 Å.", "At a charge of 0 it or the atoms near it can rearrange, but the best such structure that was found misses being stable by 0.33 eV where it comes nearest: it has 6 O at 2.16 to 2.38 Å, where Zr had 6 O at 2.07 to 2.15 Å, and lies 0.4 Å off the site, and 2 O atoms have moved 0.6 to 0.8 Å off their sites, and two O have formed a bond of 1.54 Å.", "At a charge of −1 the defect can capture an electron from the conduction-band bottom, which frees 3.75 eV. The atoms then move, by 1.5 amu^½ Å in mass-weighted distance, and give 0.89 eV to phonons, so the emission peaks at 2.87 eV. Of that relaxation, 0.35 eV is the correction for the cell's size, mostly for the ions' polarisation beyond it. The motion and its forces are only those within the cell. By the forces that set off that motion, the phonons' mean energy is 56 meV, and so the Huang–Rhys factor is 16. That makes the band 0.52 eV wide at half its height in the cold, and 0.59 eV at 300 K. The two states' parabolas cross 2.3 eV up, which is the classical barrier to capture without light. Any error in HSE06's gap passes into these energies. Stiff modes rule the phonons' mean energy, so the Huang–Rhys factor is a lower bound. The electron is taken from its band's edge, though by this method it first traps itself in this crystal, by 0.38 eV, which would lower the zero-phonon line by as much. In our tests in GaN, this method's emission peaks were 0.15 to 0.9 eV too low.", "These further numbers aren't settled. A state at a charge of +1 isn't counted, since this method can't put a further, loosely held hole on the same footing as the trapped first one. If it is counted, then by r²SCAN's own states, at +1, 0, −1 and −2, without the trapped one, the metastable (0/−1) lies 0.01 eV above the valence-band top, and (+1/−1) lies 0.39 eV above the valence-band top.", "By this method a hole also traps itself in the perfect crystal, by 0.45 eV, so no more than the rest of its depth binds it to the defect.", "These numbers aren't settled, and are only for information. With the Fermi level at the valence-band top, the formation energy came out at 3.77 eV or less at a charge of 0. A bound isn't a run's energy, but that of the next charge with a weakly bound carrier added.", "O₂ is taken as no richer than at 1000 K and 1 bar, and all else is at 0 K. With the Fermi level less than 2.69 eV below the conduction-band bottom its energy is below zero, so it would form until it had pushed the Fermi level back.", "Only the nearest neighbours are listed, so longer bonds may be left out. HSE06 often makes so wide a gap too narrow, by a few tenths of an eV or, in the widest, by over 2 eV, so levels may lie further from one edge or both than is given, and one just inside the true gap may be missed. The edges' error also passes into the formation energies of charged states, and of those with a shallow or localised carrier.", "The remaining notes are on the crystal's structure and ground state.", "Learned potentials relaxed some other structures of this formula and put them higher, and DFT didn't calculate them, so one may still be lower."]}, "run_times": {"this_property": ["Our DFT code, r²SCAN single point (14 atoms, 60 k-points): 12 s on 4 vCPUs (Intel Xeon Platinum 8259CL).", "Our DFT code, HSE06 single point with band energies (14 atoms, 30 k-points, bands at 1 k-point): 30 s on 16 vCPUs (AMD EPYC).", "Our DFT code, r²SCAN single point with band energies (14 atoms, 135 k-points, bands at 4 k-points): 13 s on 4 vCPUs (Intel Xeon 6975P-C).", "Our DFT code, r²SCAN DFPT Γ-point phonons, permittivity and Born charges with their ground state (14 atoms, 60 k-points, further k-points of its own for the field's response): 68 s on 4 vCPUs (Intel Xeon 6975P-C).", "pydefect, finite-size charge corrections, 22 runs: 2 to 5 s each on 4 vCPUs, summing to 59 s.", "Its runs, timed or not, include those on the perfect crystal, and any on an element, but not those behind its hull of competing phases."]}}